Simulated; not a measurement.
{"title": "Selective deposition: binding and first reactions of Ru(acac)₃ [tris(acetylacetonato)ruthenium] on AlN(0001), with NH₂ on three in four of the top Al atoms and NH₃ on the rest", "notation": "A star marks what is bound to the surface. acac is acetylacetonato.", "series": [{"series": "Selective deposition: Ru(acac)₃ [tris(acetylacetonato)ruthenium] on each surface", "what_changes": "the surface"}, {"series": "Selective deposition: each precursor on AlN(0001), with NH₂ on three in four of the top Al atoms and NH₃ on the rest", "what_changes": "the precursor"}], "method": {"slab": "The slab was cut from the bulk crystal, with 4 bilayers, and H on three in four of the back's N atoms, which fills its bands. The lowest 2 bilayers and those H are held. The best arrangements from annealing with the learned potential PET-MAD-S were at most 0.01 eV lower in DFT. For this record DFT relaxed all but the 57 held atoms of the slab's 144 (Al₄₈N₆₀H₃₆), in a periodic cell of 10.75 by 10.75 Å at 120° (1.00 nm²) that is 35 Å high.", "dft": "Plane-wave PAW DFT, with a cutoff of 540 eV (around which the plane waves fade out), the Γ point alone, Gaussian smearing of 0.01 eV and a dipole correction. Each gas is one molecule in a box, at the same cutoff. Structures were converged on r²SCAN+rVV10's own forces, to 0.03 eV/Å unless a doubt says otherwise, by our optimiser, in which a learned potential only chooses the next point. Each energy is then a single point with a search for lower electronic states, magnetic ones included. The values in HSE06-D3(BJ), optB88-vdW and rev-vdW-DF2 are such single points on r²SCAN+rVV10's structures, and not those methods' own minima or saddles. ωB97M-V was run only where r²SCAN+rVV10 gives the slab a gap of over 1.2 eV in all the states concerned.", "search_for_poses": "Poses of the whole molecule were proposed by the learned potential PET-MAD-S 1.6.0 and another learned potential, from 240 starts and by brief heating. DFT relaxed 6 of the lowest. The bound state is the lowest that stayed whole, of those and of the reactions' own starts, and a lower one may exist.", "search_for_reactions": "The sorts of reaction were chosen by rule, from the molecule's groups and the face's sites. Each was searched with the potential PET-MAD (PET-MAD-S 1.6, learned from r²SCAN without spin), with D3(BJ) added, from many docked starts at a few sites of each kind and from the lowest poses, by climbing from half-made bonds and by driving them. A second search with a learned potential proposed further paths. DFT followed the likeliest paths of the likeliest sorts, going by their tops and by how firmly their products are held. A product is its own path's, and a lower one may lie at another site. A saddle has a negative curvature in DFT, and was followed down on both sides. No barrier was searched for between the gas, the bound state and a path's own start. A lower path, or another reaction altogether, may exist.", "warnings": "The optimiser's points go through the program's interface for dynamics, which can warn of a trajectory's energy whenever the search jumps to an unrelated structure. A real change of electronic state at a given structure shows against its single point, and is then listed as a doubt.", "states": "All of these are r²SCAN+rVV10's, unless a key names another method. An atom's number is its place in the cell, and a bonded neighbour is any atom within about 1.3 times the sum of the covalent radii, which at a saddle can be a mere contact. Energies count from the surface before the step, with any arriving gas far away. An imaginary wavenumber is from DFT's curvature along a direction that the optimiser's model gave, so its size is a lower limit. Atoms' moments are Hirshfeld's. A slab's gap and edges are those of the whole thin slab at its k-points, surface states and underside included, so they aren't the material's own. Where a molecule has no bound empty level, its LUMO is a state of its box. The dipole is the whole cell's, and is positive where its positive end is on top. Lists of vibrations hold the other atoms still, and so can give a smaller imaginary one. Positions are those of the molecule and the atoms that hold it, with the vacuum along +z."}, "known_errors": ["This method's transition states missed our check against measurements: r²SCAN+rVV10 put 18 of 19, mostly of small molecules on silicon and metals, lower against the gas than experiments do, and was off by 0.38 eV on average (76% of their mean size, or 3.7 decades in a rate at 250 °C), and rev-vdW-DF2 by 0.30 eV (59%). A second check judged r²SCAN+rVV10's mean errors by pass marks that we fixed beforehand. Its measurements are mostly of small molecules, and its desorptions mostly of weakly bound ones, near 200 K. The 55 free-energy barriers to desorption from metals were 22% off, mostly too high, which passes, but is no better than guessing one value for all (rev-vdW-DF2 was 30% off, mostly too low, and misses). Without Au and Ag r²SCAN+rVV10's error is 32%, which would miss. The 31 on bare oxides and graphite were 18% off, which passes (rev-vdW-DF2 was 29% off, and misses). The 20 prefactors of desorption were 1.5 decades off, mostly too high, which only just passes, but is no better than guessing one value for all. The 16 free-energy barriers to a first reaction on metals were 26% off, mostly too low, which misses (rev-vdW-DF2 was 26% off, mostly too low, and misses). The 14 free-energy barriers to a layer's decomposition on metals were 51% off, mostly too high, which misses, and is no better than guessing one value for all (rev-vdW-DF2 was 50% off, and misses). The worst was four times too high, in a perfect layer that left its fragments no free site, and 3 more layers gave no value. The 10 chances that a precursor reacts at a collision were 4.2 decades off, too high in 8, which misses, and is no better than guessing one value for all (rev-vdW-DF2 was 4.0 decades off, too high in 8, and misses). About half of those references are our estimates from the dose that saturates a face, whereas the calculation is for its best site. The 12 chances that H₂ or CH₄ reacts at a collision with a metal were 1.6 decades off, too high in 12, which passes (rev-vdW-DF2 was 1.0 decades off, too high in 10, and passes). The 43 full layers' densities were 27% off, which misses. On metals the outcome was right for 42 of 43 molecules that react on heating, and 18 of 27 that leave whole, which misses. Another 5 of its slowest cases hadn't ended. No rate was checked for a precursor of Mo, Ru or Hf, on a native oxide, or for any precursor on a layer.", "In r²SCAN+rVV10, 39 bound states moved by 0.02 eV on average (1% of the binding), and by 0.2 eV at most. The tops of 34 fastest reactions moved by 0.11 eV (11% of the barrier): four were lower by 0.1 to 0.5 eV, and three were higher, the worst by 0.8 and 1.2 eV. Once a slower reaction's top fell by 0.5 eV, which made it the fastest. Both searches share their potentials and their rules for sites, so they can miss the same path.", "Outside the rates, energies are electronic ones, extrapolated to no smearing, with no zero-point, thermal or entropy terms and no spin–orbit coupling. They hold for this slab and coverage, and the slab's size wasn't varied for this case.", "The face is one ideal slab, without steps, defects or impurities other than any that its description names, and it carries one such molecule in each cell.", "These are calculated steps on ideal slabs, and no forecast of whether or where a film grows, even where the methods agree. A rule that we built on such steps called 22 of 50 published cases of selective deposition rightly (44%), where always saying “no selectivity” gets 25."], "doubts": ["Some of these results are doubtful; see the notes after them."], "binding": {"value": {"quantity": "adsorption energy, which is negative where it binds. With its sign turned it's the barrier to desorption, if none lies in the way of adsorption", "eV": {"r²SCAN+rVV10": -0.89, "HSE06-D3(BJ)": -0.93, "optB88-vdW": -1.12, "rev-vdW-DF2": -0.75}, "agreement": "The slab's 4 methods with dispersion agree on the sign, and span 0.37 eV, or 42% of r²SCAN+rVV10's value."}, "relaxed_poses_above_the_lowest_in_r²SCAN+rVV10_eV": "0.00, 0.02, 0.03, 0.04, 0.05, 3.49 (it reacted). These are the relaxations' own energies, before any search for a lower magnetic state.", "held_by": "no bond or hydrogen bond, going by distances", "shortest_distances_Å": {"its H to the face's N": 2.59}, "states": {"the surface alone": {"bonded_neighbours_Å": {"N119": "H121 1.01, H120 1.01, Al89 1.85", "H130": "N129 1.02"}, "bader_charges_e": {"N119": -1.51, "H130": 0.43}, "gap_eV": {"r²SCAN+rVV10": 2.89, "HSE06-D3(BJ)": 3.47}, "band_edges_from_the_vacuum_eV": {"r²SCAN+rVV10": {"highest_filled": -5.23, "lowest_empty": -2.34}, "HSE06-D3(BJ)": {"highest_filled": -5.87, "lowest_empty": -2.4}}, "dipole_e_Å": -0.85}, "the free molecule": {"bonded_neighbours_Å": {"Ru145": "O152 1.99, O148 1.99, O162 1.99, O176 2.00, O180 2.01, O166 2.01", "H167": "C160 1.09"}, "bader_charges_e": {"Ru145": 1.73, "H167": 0.0}, "moments_muB": {"molecule": 1.0, "Ru145": 0.79}, "homo_lumo_gap_eV": {"r²SCAN+rVV10": 0.85, "HSE06-D3(BJ)": 2.41}}, "the bound molecule": {"bonded_neighbours_Å": {"N119": "H121 1.01, H120 1.02, Al89 1.87", "H130": "N129 1.03", "Ru145": "O180 1.99, O176 1.99, O148 2.00, O166 2.00, O152 2.01, O162 2.03", "H167": "C160 1.10"}, "bader_charges_e": {"N119": -1.52, "H130": 0.45, "Ru145": 1.71, "H167": 0.04, "sum over the atoms from the gas": -0.03}, "moments_muB": {"cell": 1.0, "Ru145": 0.78}, "gap_eV": {"r²SCAN+rVV10": 0.96, "HSE06-D3(BJ)": 2.5}, "dipole_e_Å": -0.8}}, "vibrations": {"method": "r²SCAN+rVV10, harmonic, with imaginary wavenumbers written as negative", "moving_atoms": "C15H21O6Ru", "zero_point_energy_less_the_reactants_eV": 0.03, "wavenumbers_per_cm": [3185, 3183, 3176, 3135, 3135, 3132, 3130, 3125, 3120, 3094, 3093, 3092, 3090, 3088, 3073, 3029, 3028, 3028, 3015, 3011, 3009, 1579, 1565, 1560, 1546, 1542, 1531, 1489, 1483, 1479, 1474, 1469, 1468, 1464, 1463, 1462, 1462, 1458, 1451, 1432, 1415, 1391, 1383, 1381, 1379, 1377, 1376, 1375, 1289, 1285, 1282, 1220, 1219, 1210, 1048, 1046, 1044, 1044, 1043, 1039, 1039, 1036, 1034, 1030, 1028, 1024, 959, 958, 955, 949, 947, 946, 806, 793, 787, 701, 693, 684, 671, 667, 661, 652, 639, 622, 557, 556, 555, 474, 466, 452, 444, 435, 428, 358, 339, 322, 299, 277, 267, 262, 260, 246, 240, 222, 214, 209, 196, 195, 185, 179, 178, 171, 165, 151, 111, 105, 102, 93, 84, 75, 61, 59, 41, 33, 27, 26, 16, 2, -5]}, "positions_Å": "Al89 -3.58 -3.10 15.06; N119 -3.50 -3.03 16.93; H120 -4.30 -2.54 17.31; H121 -3.55 -3.94 17.36; N129 -0.84 -1.64 16.89; H130 -1.70 -2.12 17.21; Ru145 -2.09 1.89 21.80; C146 0.36 4.81 19.98; C147 -0.89 4.05 20.31; O148 -0.69 2.86 20.74; C149 -2.14 4.65 20.13; C150 -3.39 4.04 20.36; C151 -4.64 4.80 20.07; O152 -3.56 2.87 20.83; H153 0.93 4.93 20.91; H154 0.16 5.79 19.55; H155 0.98 4.22 19.30; H156 -2.15 5.65 19.73; H157 -5.02 5.21 21.02; H158 -5.41 4.14 19.68; H159 -4.47 5.63 19.38; C160 -2.05 -2.01 20.07; C161 -2.43 -0.87 20.96; O162 -2.10 0.29 20.55; C163 -3.15 -1.15 22.13; C164 -3.65 -0.22 23.04; C165 -4.55 -0.67 24.15; O166 -3.41 1.04 23.03; H167 -2.74 -2.08 19.22; H168 -1.05 -1.85 19.67; H169 -2.08 -2.96 20.60; H170 -3.41 -2.18 22.31; H171 -4.16 -0.31 25.11; H172 -4.67 -1.75 24.18; H173 -5.53 -0.20 24.02; C174 -1.30 4.91 24.69; C175 -1.18 3.63 23.92; O176 -2.08 3.47 23.03; C177 -0.14 2.73 24.22; C178 0.09 1.48 23.64; C179 1.25 0.65 24.11; O180 -0.60 0.94 22.72; H181 -2.25 4.92 25.23; H182 -1.33 5.75 23.99; H183 -0.49 5.05 25.40; H184 0.54 3.04 25.00; H185 0.89 -0.34 24.41; H186 1.94 0.50 23.28; H187 1.78 1.11 24.94"}, "reactions": [{"sort": "exchange of its acac with the face's N–H", "equation": "N–H* + Ru(acac)₃ → N–Ru(acac)₂* + Hacac", "reacting_bonds": {"where_the_path's_search_began": "at an NH₂ bonded to one Al, with the proton of a neighbour, an NH₂ bonded to one Al", "bonds_to_form": ["H134–O152", "Ru145–N119"], "bonds_to_break": ["N133–H134"], "pairs_that_the_search_drew_together": ["H120–N133"], "bonds_free_to_break_or_stay": ["Ru145–O148", "Ru145–O152", "N119–H120"]}, "outcome": "One saddle was found on the path.", "doubts": ["Some of these results are doubtful; see the notes after them."], "values": [{"quantity": "barrier, from the bound molecule to the highest saddle", "eV": {"r²SCAN+rVV10": 1.27, "HSE06-D3(BJ)": 1.44, "optB88-vdW": 1.13, "rev-vdW-DF2": 1.29}, "agreement": "The slab's 4 methods with dispersion span 0.31 eV, or 24% of r²SCAN+rVV10's value."}, {"quantity": "energy of the highest saddle, from the reactants apart", "eV": {"r²SCAN+rVV10": 0.38, "HSE06-D3(BJ)": 0.5, "optB88-vdW": 0.01, "rev-vdW-DF2": 0.54}, "agreement": "The slab's 4 methods with dispersion agree on the sign, and span 0.53 eV, or 139% of r²SCAN+rVV10's value."}, {"quantity": "reaction energy with all the products on the surface, from the reactants apart", "eV": {"r²SCAN+rVV10": 0.1, "HSE06-D3(BJ)": 0.22, "optB88-vdW": -0.28, "rev-vdW-DF2": 0.22}, "agreement": "The slab's 4 methods with dispersion disagree on the sign, and span 0.50 eV, or 500% of r²SCAN+rVV10's value."}, {"quantity": "reaction energy with the by-product in the gas, from the reactants apart", "eV": {"r²SCAN+rVV10": 0.64, "HSE06-D3(BJ)": 0.45, "optB88-vdW": 0.43, "rev-vdW-DF2": 0.63}, "agreement": "The slab's 4 methods with dispersion agree on the sign, and span 0.21 eV, or 33% of r²SCAN+rVV10's value."}, {"quantity": "desorption energy of the by-product, which includes the surface's relaxation afterwards, with no barrier searched for", "eV": {"r²SCAN+rVV10": 0.53, "HSE06-D3(BJ)": 0.23, "optB88-vdW": 0.7, "rev-vdW-DF2": 0.41}, "agreement": "The slab's 4 methods with dispersion agree on the sign, and span 0.47 eV, or 89% of r²SCAN+rVV10's value."}], "states": [{"state": "the path's start", "is": "a minimum", "energy_eV": -0.34, "lengths_Å": {"H134–O152": 1.94, "Ru145–N119": 2.1, "N133–H134": 1.03, "H120–N133": 1.02, "Ru145–O148": 2.13, "Ru145–O152": 4.12, "N119–H120": 2.1}, "bonded_neighbours_Å": {"N119": "H121 1.02, Al89 1.91, Ru145 2.10", "H120": "N133 1.02", "N133": "H120 1.02, H134 1.03, H135 1.05, Al93 1.92", "H134": "N133 1.03", "Ru145": "O166 2.00, O162 2.00, O176 2.02, O180 2.03, O148 2.13, N119 2.10", "O148": "C147 1.28, Ru145 2.13", "O152": "C150 1.24"}, "bader_charges_e": {"N119": -1.54, "H120": 0.42, "N133": -1.41, "H134": 0.46, "Ru145": 1.58, "O148": -1.23, "O152": -1.24, "sum over the atoms from the gas": -0.44}, "moments_muB": {"cell": 1.0, "Ru145": 0.69, "N119": 0.18}, "gap_eV": {"r²SCAN+rVV10": 1.12, "HSE06-D3(BJ)": 2.19}, "dipole_e_Å": -0.84}, {"state": "the saddle", "is": "a saddle", "energy_eV": 0.38, "lengths_Å": {"H134–O152": 1.05, "Ru145–N119": 2.05, "N133–H134": 1.66, "H120–N133": 1.02, "Ru145–O148": 2.15, "Ru145–O152": 3.89, "N119–H120": 2.37}, "angles_deg": {"N133–H134–O152": 158, "Ru145–O152–H134": 56, "O148–Ru145–N119": 102, "O152–Ru145–N119": 100, "H120–N119–Ru145": 79}, "imaginary_wavenumber_per_cm": 51, "bonded_neighbours_Å": {"N119": "H121 1.02, Al89 1.93, Ru145 2.05", "H120": "N133 1.02", "N133": "H120 1.02, H135 1.03, Al93 1.90", "H134": "O152 1.05", "Ru145": "O166 1.99, O162 2.00, O176 2.03, O180 2.05, O148 2.15, N119 2.05", "O148": "C147 1.26, Ru145 2.15", "O152": "H134 1.05, C150 1.30"}, "bader_charges_e": {"N119": -1.47, "H120": 0.35, "N133": -1.5, "H134": 0.62, "Ru145": 1.58, "O148": -1.22, "O152": -1.22}, "moments_muB": {"cell": 1.0, "Ru145": 0.61, "N119": 0.26}, "gap_eV": {"r²SCAN+rVV10": 1.24, "HSE06-D3(BJ)": 2.47}, "dipole_e_Å": -0.5}, {"state": "the path's end", "is": "a minimum", "energy_eV": 0.1, "lengths_Å": {"H134–O152": 0.99, "Ru145–N119": 2.04, "N133–H134": 3.38, "H120–N133": 1.01, "Ru145–O148": 2.1, "Ru145–O152": 3.94, "N119–H120": 3.52}, "bonded_neighbours_Å": {"N119": "H121 1.02, Al89 1.95, Ru145 2.04", "H120": "N133 1.01", "N133": "H135 1.01, H120 1.01, Al93 1.84", "H134": "O152 0.99", "Ru145": "O166 1.99, O162 2.01, O176 2.03, O180 2.07, O148 2.10, N119 2.04", "O148": "C147 1.26, Ru145 2.10", "O152": "H134 0.99, C150 1.32"}, "bader_charges_e": {"N119": -1.44, "H120": 0.35, "N133": -1.53, "H134": 0.65, "Ru145": 1.57, "O148": -1.19, "O152": -1.2}, "moments_muB": {"cell": 1.0, "Ru145": 0.59, "N119": 0.29}, "gap_eV": {"r²SCAN+rVV10": 1.33, "HSE06-D3(BJ)": 2.42}, "dipole_e_Å": -0.36}, {"state": "the surface after the step", "is": "a minimum", "lengths_Å": {"Ru145–N119": 1.99, "H120–N133": 1.02, "N119–H120": 3.7}, "bonded_neighbours_Å": {"N119": "H121 1.02, Al89 1.88, Ru145 1.99", "H120": "N133 1.02", "N133": "H120 1.02, H135 1.04, Al93 1.93, Ru145 2.19", "Ru145": "N119 1.99, N133 2.19, O162 2.01, O166 2.03, O180 2.09, O176 2.10"}, "bader_charges_e": {"N119": -1.46, "H120": 0.35, "N133": -1.45, "Ru145": 1.49}, "moments_muB": {"cell": 1.0, "Ru145": 0.66, "N119": 0.21}, "gap_eV": {"r²SCAN+rVV10": 1.37, "HSE06-D3(BJ)": 2.16}, "band_edges_from_the_vacuum_eV": {"r²SCAN+rVV10": {"highest_filled": -3.66, "lowest_empty": -2.29}, "HSE06-D3(BJ)": {"highest_filled": -4.29, "lowest_empty": -2.14}}, "dipole_e_Å": -0.76, "other_bonds_since_the_reactants": "N133–Ru145 formed"}, {"state": "the leaving gas", "is": "a molecule of C₅H₈O₂", "lengths_Å": {"H134–O152": 1.03}, "bonded_neighbours_Å": {"H134": "O152 1.03", "O148": "C147 1.25", "O152": "H134 1.03, C150 1.31"}, "bader_charges_e": {"H134": 0.64, "O148": -1.2, "O152": -1.2}, "homo_lumo_gap_eV": {"r²SCAN+rVV10": 4.08, "HSE06-D3(BJ)": 4.96}}], "vibrations_at_its_top": {"method": "r²SCAN+rVV10, harmonic, with imaginary wavenumbers written as negative", "moving_atoms": "C15H29N2O6Ru", "zero_point_energy_less_the_reactants_eV": -0.0, "wavenumbers_per_cm": [3508, 3480, 3445, 3405, 3368, 3330, 3328, 3179, 3173, 3172, 3142, 3129, 3128, 3124, 3122, 3119, 3096, 3089, 3088, 3074, 3072, 3072, 3025, 3022, 3015, 3012, 3009, 3006, 2344, 1608, 1603, 1573, 1558, 1546, 1541, 1538, 1496, 1490, 1480, 1473, 1471, 1469, 1465, 1462, 1461, 1459, 1456, 1447, 1440, 1436, 1430, 1385, 1378, 1376, 1373, 1369, 1359, 1327, 1292, 1285, 1242, 1227, 1214, 1207, 1205, 1198, 1155, 1135, 1128, 1088, 1045, 1041, 1040, 1038, 1035, 1035, 1031, 1030, 1028, 1020, 1019, 1010, 989, 954, 952, 951, 948, 942, 937, 935, 913, 798, 794, 778, 763, 712, 683, 673, 669, 661, 658, 652, 641, 639, 631, 609, 568, 557, 554, 550, 520, 477, 471, 448, 440, 432, 424, 408, 385, 366, 335, 329, 317, 308, 296, 286, 282, 275, 265, 263, 252, 241, 235, 215, 205, 203, 191, 186, 171, 163, 153, 143, 137, 130, 111, 106, 98, 95, 92, 82, 75, 71, 60, 57, 48, 45, 29, 22, -51]}, "positions_Å": {"the saddle": "Al89 1.78 6.25 15.20; Al93 1.80 9.32 15.07; N119 1.71 6.16 17.13; H120 2.34 8.44 17.24; H121 1.53 5.15 17.18; N133 1.78 9.25 16.97; H134 2.12 9.80 18.50; H135 0.84 8.87 17.14; Ru145 1.64 6.48 19.15; C146 -1.34 8.93 20.64; C147 0.10 9.01 20.23; O148 0.46 8.28 19.27; C149 0.99 9.85 20.94; C150 2.23 10.26 20.50; C151 3.22 10.85 21.45; O152 2.67 10.23 19.28; H153 -1.97 9.16 19.77; H154 -1.59 9.62 21.45; H155 -1.58 7.91 20.94; H156 0.69 10.18 21.93; H157 3.83 11.61 20.97; H158 3.88 10.04 21.77; H159 2.74 11.26 22.34; C160 5.59 7.83 20.07; C161 4.42 6.91 19.85; O162 3.37 7.47 19.38; C163 4.57 5.55 20.11; C164 3.63 4.54 19.90; C165 3.99 3.12 20.21; O166 2.44 4.69 19.46; H167 5.96 7.75 21.09; H168 6.40 7.55 19.39; H169 5.30 8.86 19.86; H170 5.54 5.24 20.48; H171 3.39 2.44 19.60; H172 3.78 2.90 21.26; H173 5.05 2.93 20.03; C174 -2.24 4.82 20.06; C175 -0.85 5.33 20.30; O176 -0.20 5.64 19.25; C177 -0.38 5.48 21.61; C178 0.81 6.12 21.99; C179 1.15 6.25 23.45; O180 1.65 6.64 21.20; H181 -2.75 4.55 20.98; H182 -2.23 3.95 19.39; H183 -2.82 5.59 19.54; H184 -1.03 5.14 22.41; H185 0.40 5.80 24.10; H186 2.12 5.79 23.64; H187 1.25 7.31 23.70", "the surface after the step": "Al89 1.81 6.24 15.15; Al93 1.78 9.27 15.13; N119 1.94 6.30 17.03; H120 1.70 9.96 17.54; H121 1.65 5.42 17.43; N133 1.52 9.09 17.03; H135 0.49 8.94 17.01; Ru145 1.80 7.56 18.57; C160 5.31 9.39 20.15; C161 4.29 8.32 19.87; O162 3.48 8.61 18.91; C163 4.30 7.15 20.61; C164 3.35 6.11 20.58; C165 3.60 4.86 21.38; O166 2.26 6.12 19.93; H167 5.91 9.16 21.02; H168 5.98 9.51 19.29; H169 4.81 10.34 20.29; H170 5.12 7.03 21.31; H171 3.82 4.04 20.68; H172 2.69 4.58 21.92; H173 4.43 4.96 22.07; C174 -1.77 5.61 20.12; C175 -0.73 6.68 19.94; O176 -0.01 6.55 18.88; C177 -0.67 7.73 20.85; C178 0.21 8.81 20.81; C179 0.01 9.97 21.75; O180 1.20 8.93 20.03; H181 -2.21 5.63 21.12; H182 -1.33 4.63 19.94; H183 -2.58 5.74 19.39; H184 -1.41 7.72 21.65; H185 -0.76 9.77 22.49; H186 0.95 10.20 22.25; H187 -0.28 10.85 21.18"}, "notes_on_the_results": {"doubts": ["In the saddle the molecule comes within 2.4 Å of its periodic image, so the values are those of a crowded layer."]}}], "rates": {"about": "Rates are by transition-state theory, from each named method's energies on r²SCAN+rVV10's structures, with a value for each temperature. The spread is the range of the methods' logarithms. rev-vdW-DF2 and optB88-vdW are close kin, so their agreement shows little. Gases are ideal, with their translation, rigid rotation, symmetry number and spin. Calculated vibrations are r²SCAN+rVV10's harmonic ones, of the whole molecule and of the surface's light atoms that it engages. A small imaginary one counts as real, and any under 50 cm⁻¹ is raised to that. Every site is taken to cover 0.2 nm², to match the calculated one, to ignore its neighbours and to trap each molecule that strikes it while it's empty. Desorption follows from that by detailed balance. “At once” marks a constant over kT/h, about 10¹³ s⁻¹, where this theory fails and no spread is given. A reaction's rate is how fast an unreacted site is converted for good, if that were its only reaction. A product can fall back until its by-product leaves, or until a further step uses it up, which is assumed to take a second. Only the time that a site spends unreacted is counted, so a rate can exceed that step's. The rate includes the wait for a molecule, so it can't exceed the collisions, and methods that all reach that limit may still differ on the barrier. Tunnelling, other conformers and a weakly bound molecule's free gliding are left out, so the spread isn't the whole error. These are single steps on an ideal face, and not rates of growth.", "celsius": [150, 250, 350, 450], "gas_pressure_Pa": 10, "log10_collisions_with_a_site_per_second": [4.1, 4.1, 4.0, 4.0], "the_whole_molecule": {"vibrations": "calculated", "entropy_of_adsorption_J_per_mol_K_at_250_C_and_1_bar": -241, "desorption": {"log10_prefactor_per_second_at_250_C": 20.4, "arrhenius_activation_energy_eV_at_250_C": {"r²SCAN+rVV10": 0.79, "optB88-vdW": 1.02, "HSE06-D3(BJ)": 0.83}, "log10_rate_constant_per_second": {"r²SCAN+rVV10": [11.1, 12.9, "at once", "at once"], "rev-vdW-DF2": [12.6, "at once", "at once", "at once"], "optB88-vdW": [8.3, 10.6, 12.2, "at once"], "HSE06-D3(BJ)": [10.5, 12.4, "at once", "at once"], "spread": [4.3, null, null, null]}}, "log10_share_of_sites_taken_if_it_did_not_react": {"r²SCAN+rVV10": [-6.9, -8.8, -10.0, -10.9], "rev-vdW-DF2": [-8.5, -10.1, -11.1, -11.8], "optB88-vdW": [-4.2, -6.6, -8.1, -9.3], "HSE06-D3(BJ)": [-6.4, -8.3, -9.6, -10.6], "spread": [4.3, 3.5, 3.0, 2.5]}}, "reactions": [{"equation": "N–H* + Ru(acac)₃ → N–Ru(acac)₂* + Hacac", "vibrations": "calculated", "over_its_transition_state_from_the_bound_molecule": {"log10_prefactor_per_second_at_250_C": 11.9, "arrhenius_activation_energy_eV_at_250_C": {"r²SCAN+rVV10": 1.22, "rev-vdW-DF2": 1.24, "optB88-vdW": 1.08, "HSE06-D3(BJ)": 1.39}, "log10_rate_constant_per_second": {"r²SCAN+rVV10": [-2.6, 0.2, 2.1, 3.4], "rev-vdW-DF2": [-2.9, -0.1, 1.9, 3.3], "optB88-vdW": [-1.0, 1.5, 3.2, 4.4], "HSE06-D3(BJ)": [-4.6, -1.4, 0.7, 2.2], "spread": [3.6, 2.9, 2.5, 2.2]}}, "log10_reverse_rate_constant_per_second": {"r²SCAN+rVV10": [10.6, 11.1, 11.4, 11.7], "rev-vdW-DF2": [10.1, 10.7, 11.1, 11.4], "optB88-vdW": [10.4, 11.0, 11.3, 11.6], "HSE06-D3(BJ)": [10.5, 11.0, 11.4, 11.6], "spread": [0.5, 0.4, 0.3, 0.3]}, "desorption_of_its_by_product": {"log10_rate_constant_per_second": {"r²SCAN+rVV10": ["at once", "at once", "at once", "at once"], "rev-vdW-DF2": ["at once", "at once", "at once", "at once"], "optB88-vdW": [12.6, "at once", "at once", "at once"], "HSE06-D3(BJ)": ["at once", "at once", "at once", "at once"]}}, "log10_chance_that_a_colliding_molecule_reacts_before_it_leaves": {"r²SCAN+rVV10": [-13.6, -12.7, -12.0, -11.5], "rev-vdW-DF2": [-15.5, -14.2, -13.3, -12.6], "optB88-vdW": [-9.2, -9.1, -9.0, -8.9], "HSE06-D3(BJ)": [-15.1, -13.8, -13.0, -12.3], "spread": [6.3, 5.1, 4.3, 3.7]}, "log10_rate_per_site_per_second": {"r²SCAN+rVV10": [-9.5, -8.6, -8.0, -7.5], "rev-vdW-DF2": [-11.4, -10.1, -9.3, -8.6], "optB88-vdW": [-5.1, -5.0, -5.0, -4.9], "HSE06-D3(BJ)": [-11.0, -9.8, -8.9, -8.3], "spread": [6.3, 5.1, 4.3, 3.7]}}]}, "notes_on_the_results": {"doubts": ["The slab is undoped, so the field of the crystal's spontaneous polarisation isn't screened by carriers. Its lowest empty level lies at its back, which narrows its gap and can take an adsorbate's electron.", "The bound molecule comes within 2.7 Å of its periodic image, so its energy includes that contact."]}, "run_times": ["placing of the adsorbate's starts, by geometry alone: 10 s on 4 vCPUs (Intel Xeon).", "relaxations with a learned potential, and not DFT, 2 runs (187 atoms): 4 to 80 s each on one shared H100.", "anneals by molecular dynamics, and relaxations with a learned potential, and not DFT, 3 runs (172 to 187 atoms): 53 to 76 s each on one shared H100.", "search for poses with the learned potential PET-MAD-S 1.6.0 and D3 (187 atoms): 3,285 s on 16 vCPUs (Intel Xeon).", "r²SCAN+rVV10 relaxation, with the learned potential PET-MAD choosing the steps, 14 runs (144 to 187 atoms): 33 to 768 s each on 16 vCPUs (AMD EPYC, Intel Xeon).", "r²SCAN+rVV10 single point, with a search for lower electronic states, 15 runs (144 to 187 atoms): 42 to 368 s each on 16 vCPUs (AMD EPYC, Intel Xeon).", "r²SCAN+rVV10 relaxation of a molecule in the DFT code, with the learned potential PET-MAD choosing the steps (43 atoms): 376 s on 16 vCPUs (AMD EPYC).", "r²SCAN+rVV10 single point of a molecule in the DFT code, with a search for lower electronic states (43 atoms): 114 s on 16 vCPUs (AMD EPYC).", "search for the step's paths with the learned potential PET-MAD and D3(BJ) (187 atoms): 6,792 s on 32 vCPUs (Intel Xeon).", "first guesses at the step's saddles with the learned potential PET-MAD and D3(BJ) (187 atoms): 822 s on 16 vCPUs (Intel Xeon).", "searches for saddles and their ends with a learned potential, and not DFT, 3 runs (187 atoms): 86 to 657 s each on one shared H100.", "turning groups about their bonds, with no energies: 3 s on 4 vCPUs (AMD EPYC).", "checks of the proposed structures with the learned potential PET-MAD and D3(BJ) (187 atoms): 995 s on 8 vCPUs (Intel Xeon).", "r²SCAN+rVV10 search for saddles and their ends in the DFT code, with the learned potential PET-MAD choosing the steps (187 atoms): 3,415 s on 32 vCPUs (Intel Xeon).", "r²SCAN+rVV10 search for saddles and their ends in the DFT code, with the learned potential PET-MAD choosing the steps, 5 runs (187 atoms): 1,395 to 7,496 s each on 16 vCPUs (AMD EPYC, Intel Xeon).", "r²SCAN+rVV10 relaxation of a molecule in the DFT code, with the learned potential PET-MAD choosing the steps, 2 runs (15 atoms): 33 to 60 s each on 8 vCPUs (AMD EPYC, Intel Xeon).", "r²SCAN+rVV10 single point of a molecule in the DFT code, with a search for lower electronic states, 2 runs (15 atoms): 58 to 84 s each on 8 vCPUs (Intel Xeon).", "rev-vdW-DF2 single point of a molecule in the DFT code, with a search for lower electronic states (43 atoms): 78 s on 16 vCPUs (AMD EPYC).", "optB88-vdW single point of a molecule in the DFT code, with a search for lower electronic states (43 atoms): 86 s on 16 vCPUs (AMD EPYC).", "HSE06-D3(BJ) single point of a molecule in the DFT code, with a search for lower electronic states (43 atoms): 18 s on one H200.", "rev-vdW-DF2 single point of a molecule in the DFT code, with a search for lower electronic states, 2 runs (15 atoms): 61 to 63 s each on 8 vCPUs (Intel Xeon).", "optB88-vdW single point of a molecule in the DFT code, with a search for lower electronic states, 2 runs (15 atoms): 55 to 71 s each on 8 vCPUs (Intel Xeon).", "HSE06-D3(BJ) single point of a molecule in the DFT code, with a search for lower electronic states, 2 runs (15 atoms): 77 to 98 s each on 8 vCPUs (Intel Xeon).", "rev-vdW-DF2 single point, with a search for lower electronic states, 2 runs (144 to 187 atoms): 40 to 106 s each on 16 vCPUs (AMD EPYC).", "optB88-vdW single point, with a search for lower electronic states, 2 runs (144 to 187 atoms): 51 to 101 s each on 16 vCPUs (AMD EPYC, Intel Xeon).", "HSE06-D3(BJ) single point, with a search for lower electronic states (144 atoms): 11 s on one H200.", "rev-vdW-DF2 single points on 4 structures in the DFT code, with a search for lower electronic states, 2 runs (187 atoms): 242 to 948 s each on 16 vCPUs (AMD EPYC, Intel Xeon).", "optB88-vdW single points on 4 structures in the DFT code, with a search for lower electronic states, 2 runs (187 atoms): 273 to 297 s each on 16 vCPUs (AMD EPYC).", "HSE06-D3(BJ) single points on 4 structures in the DFT code, with a search for lower electronic states, 2 runs (187 atoms): 898 to 918 s each on 16 vCPUs (AMD EPYC).", "r²SCAN+rVV10 force constants by finite differences in the DFT code, 33 runs (43 to 187 atoms): 186 to 3,231 s each on 16 vCPUs (AMD EPYC, Intel Xeon).", "HSE06-D3(BJ) single point, with a search for lower electronic states (187 atoms): 616 s on 16 vCPUs (AMD EPYC).", "r²SCAN+rVV10 force constants by finite differences in the DFT code (15 atoms): 1,251 s on 8 vCPUs (Intel Xeon)."]}